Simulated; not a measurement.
{"formula": "Sr4MgAg3", "space_group": "Pmm2", "property": "orbital make-up of the electronic states", "method": {"name": "r²SCAN, with Löwdin's projections of the states", "program": "our DFT code", "known_error": "In our tests on 61 crystals, our DFT code and VASP agreed within 0.05 eV on a centre and 1 point on a share nine times in ten, but another choice of orbitals often changes a share by 10 to 60% of itself, and typically moves a centre by 0.1 eV, or by 0.3 for an early metal's d and 0.7 for a metal's p."}, "notes": ["Our DFT code projects the states on free atoms' orbitals, made orthogonal by Löwdin's method, and our own script averages over energy, so counts and shares are approximate.", "A shell's centre is the mean energy of the middle 80% of its filled states, over all its element's atoms, and its marks are the means around their 10% and 90% points. Its count includes its share of the bonds, so a formally empty shell has one too.", "Energies are from the Fermi level, and states are counted down to −12 eV. A shell may have gaps between its marks, so its centre is a mean and needn't be a level. Weight in a distant band can pull a mark far out, and the centre too.", "Densities of states are of both spins, and are converged to about 5%, except beside narrow peaks and in dips. Those at the Fermi level are averaged over about 0.1 eV, so beside a steep edge they take in its tail.", "The rest of the states lies in shells that aren't named, such as most elements' outer s, or in no orbital, as between the atoms. Most metals' empty p shells aren't projected on, so their neighbours' counts and shares take in part of that weight.", "The empty d shell of Sr is projected on for the shares, and not for the counts.", "The d shell of Sr is wide enough to take in part of the neighbours' states, so its weight at the Fermi level can be too high."], "structure": {"cell": {"a": 4.567, "b": 4.775, "c": 12.268}, "sites": [["Sr", "1a", 0, 0, 0], ["Sr", "1b", 0, 0.5, 0.2683], ["Sr", "1c", 0.5, 0, 0.4773], ["Sr", "1d", 0.5, 0.5, 0.7812], ["Mg", "1a", 0, 0, 0.6904], ["Ag", "1b", 0, 0.5, 0.564], ["Ag", "1c", 0.5, 0, 0.199], ["Ag", "1d", 0.5, 0.5, 0.0675]], "relaxed_in": "r²SCAN", "starting_structure": "a calculated one from the Alexandria database"}, "values": {"filled_shells": {"Ag 4d": {"electrons_per_atom": 9.9, "centre_eV": -4.98, "lower_mark_eV": -5.5, "upper_mark_eV": -4.5}}, "states_at_the_fermi_level_per_eV_per_atom": 0.59, "mean_states_per_eV_per_atom_in_ranges_from_the_fermi_level": {"−1.5 to 0 eV": 0.42, "−0.3 to 0 eV": 0.62, "0 to 0.3 eV": 0.63, "0 to 1.5 eV": 0.93}, "shares_at_the_fermi_level_percent": {"Sr 4d": 59, "Ag 4d": 2, "the rest": 39}, "states_at_the_fermi_level_per_eV_per_atom_of_its_element": {"Sr 4d": 0.7, "Ag 4d": 0.024}}, "ground_state": {"method": "r²SCAN", "program": "our DFT code", "energy_above_hull_meV_per_atom": 26, "magnetic_order": "none"}, "notes_on_the_results": {"notes": ["Within 1.5 eV of the Fermi level the density of states, per eV and atom and averaged over about 0.1 eV, is highest (1.08) at +0.80 eV. Within 1.5 eV of the Fermi level it is lowest (0.18) at −1.30 eV."]}, "run_times": {"this_property": ["Our DFT code, r²SCAN single point with density of states, 2 runs (8 atoms, 192 k-points, 1,260-point k-mesh for the density of states): 52 to 57 s each on 16 vCPUs (AMD EPYC).", "Of these, the runs added for the analysis of the shells (methods run: r²SCAN) used 14 vCPU-minutes.", "Of these, the runs added for the analysis of the Fermi level (methods run: r²SCAN) used 15 vCPU-minutes.", "A calculation may also rest on runs that weren't added for it."]}}